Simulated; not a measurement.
{"formula": "Cs2AuBrF8", "space_group": "Immm", "property": "relaxed structure and formation energy", "method": {"name": "r²SCAN", "program": "dft", "known_error": "On oxides and halides in our tests, it missed measured formation enthalpies by 0.07 eV per atom and volumes by 1% on average. Its competing phases and elements may have used any of our builds. Put on one zero, their energies agreed within 0.13 meV per atom in nine of ten, but about one magnetic run in fifty ended in another state."}, "notes": ["A learned potential took the relaxation's first steps, and DFT finished it. No distortion of lower symmetry was looked for, except any that an order of spins or orbitals brings, so the crystal may be unstable against one.", "The values with spin–orbit coupling rest on a further run, with no atom moved. All the others leave it out.", "The hull is built from a list of measured and predicted phases of these elements, in the same method. Most of those were relaxed by a learned potential and then loosely by DFT, which in a few left the potential's cell as it was.", "In our tests the cohesive energies of 22 transition metals missed by 0.4 eV per atom on average, and a compound carries its elements' errors in proportion.", "A label such as F1 counts that element's sites, in the structure's order.", "The formation energy is relative to bcc Cs, fcc Au, solid Br₂ and F₂ molecules.", "Our list of phases has no other structure of this formula, so none was compared.", "In our tests on compounds of Rh, Ir, Pd, Pt or Au with oxygen or a halogen, the gap in r²SCAN was typically 30 to 50% narrower than HSE06's, which may itself be too wide."], "structure": {"cell": {"a": 5.413, "b": 6.723, "c": 12.59}, "sites": [["Cs", "4i", 0, 0, 0.2179], ["Au", "2b", 0, 0.5, 0.5], ["Br", "2d", 0.5, 0, 0.5], ["F", "4g", 0, 0.2155, 0], ["F", "4j", 0.5, 0, 0.3472], ["F", "8l", 0, 0.3021, 0.3886]], "relaxed_in": "r²SCAN", "before_relaxation": {"source": "a calculated one, made by putting other elements into a structure from the Materials Project or the Crystallography Open Database and relaxing it with the learned potential PET-OMat", "space_group": "Immm", "cell": {"a": 5.657, "b": 6.871, "c": 12.741}, "sites": [["Cs", "4i", 0, 0, 0.2194], ["Au", "2b", 0, 0.5, 0.5], ["Br", "2d", 0.5, 0, 0.5], ["F", "4g", 0, 0.2187, 0], ["F", "4j", 0.5, 0, 0.3476], ["F", "8l", 0, 0.3045, 0.3885]]}}, "values": {"formation_energy_eV_per_atom": -1.86, "energy_above_hull_meV_per_atom": 0, "cohesive_energy_eV_per_atom": 2.96, "band_gap_eV": 2.74, "gap_is_direct": true, "least_direct_gap_eV": 2.74, "density_g_per_cm3": 5.04, "volume_Å3_per_atom": 19.09, "magnetic_order": "none", "formation_energy_with_spin_orbit_eV_per_atom": -1.87, "band_gap_with_spin_orbit_eV": 2.79, "least_direct_gap_with_spin_orbit_eV": 2.79, "dimensions_of_bonding": 3, "is_polar": false, "nearest_neighbours_Å": {"Br–F": 1.91, "Au–F": 1.93, "Cs–F": 2.96}, "neighbours": {"Cs": "12 F at 2.96 to 3.46 Å [distorted CsF₁₂ anticuboctahedron]", "Au": "4 F at 1.93 Å [AuF₄ square, angles 87 to 93°]", "Br": "4 F (2 at 1.91 and 2 at 1.92 Å) [BrF₄ square]", "F1": "1 Br at 1.91 Å and 2 Cs at 3.10 Å", "F2": "1 Br at 1.92 Å and 4 Cs (2 at 3.16 and 2 at 3.46 Å)", "F3": "1 Au at 1.93 Å and 3 Cs (1 at 2.96 and 2 at 3.30 Å)"}, "shortest_distances_of_other_pairs_Å": {"Cs–Au": 3.85}, "lowest_mixture_of_other_formulas": [{"formula": "CsAuF4", "space_group": "Immm", "share_of_atoms": 0.5, "formation_energy_eV_per_atom": -1.966, "structure_is_from": "the Materials Project"}, {"formula": "CsBrF4", "space_group": "Immm", "share_of_atoms": 0.5, "formation_energy_eV_per_atom": -1.752, "structure_is_from": "the Materials Project"}], "energy_above_that_mixture_meV_per_atom": -1}, "notes_on_the_results": {"notes": ["No moments survive from a start with parallel spins.", "The band gap is direct, at the zone-boundary point k = (0.5, 0, 0.5). The conduction bands are as low at the zone-boundary point k = (0, 0, 1), to within 0.01 eV. Here k is in the reciprocal axes of the conventional cell."]}, "run_times": {"relaxation_and_ground_state": ["The learned potential PET-MAD, first guess at the structure, which DFT may not use (12 atoms): 11 s on 4 vCPUs (Intel Xeon).", "r²SCAN single point, 3 runs (12 atoms): from 10 s (32 k-points) to 19 s (48 k-points, spin-polarised) on 4 vCPUs (Intel Xeon), summing to 47 s.", "r²SCAN relaxation (12 atoms, 48 k-points, 5 steps): 15 s on 4 vCPUs (Intel Xeon).", "r²SCAN single point with band energies, 2 runs (12 atoms, 48 k-points): 17 s (bands at 19 k-points) and 29 s (bands at 64 k-points) on 4 vCPUs (Intel Xeon).", "r²SCAN+SOC single point with band energies (12 atoms, 32 k-points, bands at 12 k-points): 11 s on 16 vCPUs (Intel Xeon).", "Together these used 11 vCPU-minutes."]}}